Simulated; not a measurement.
{"formula": "YSc3O", "space_group": "P2_1/c", "property": "orbital make-up of the electronic states", "method": {"name": "r²SCAN, with Löwdin's projections of the states", "program": "our DFT code", "known_error": "In our tests on 61 crystals, our DFT code and VASP agreed within 0.05 eV on a centre and 1 point on a share nine times in ten, but another choice of orbitals often changes a share by 10 to 60% of itself, and typically moves a centre by 0.1 eV, or by 0.3 for an early metal's d and 0.7 for a metal's p."}, "notes": ["Our DFT code projects the states on free atoms' orbitals, made orthogonal by Löwdin's method, and our own script averages over energy, so counts and shares are approximate.", "A shell's centre is the mean energy of the middle 80% of its filled states, over all its element's atoms, and its marks are the means around their 10% and 90% points. Its count includes its share of the bonds, so a formally empty shell has one too.", "What a shell has below the lowest energy that is counted, as in the 2s bands of N, O and F, is left out, so its count can be short.", "Energies are from the Fermi level, and states are counted down to −12 eV. A shell may have gaps between its marks, so its centre is a mean and needn't be a level. Weight in a distant band can pull a mark far out, and the centre too.", "Densities of states are of both spins, and are converged to about 5%, except beside narrow peaks and in dips. Those at the Fermi level are averaged over about 0.1 eV, so beside a steep edge they take in its tail.", "The rest of the states lies in shells that aren't named, such as most elements' outer s, or in no orbital, as between the atoms. Most metals' empty p shells aren't projected on, so their neighbours' counts and shares take in part of that weight.", "The d shells of Y and Sc are wide enough to take in part of the neighbours' states, so their weight in the filled states and at the Fermi level can be too high."], "caution": "The crystal's structure or ground state is in some doubt; see the notes after the results.", "values": {"filled_shells": {"Y 4d": {"electrons_per_atom": 2.3, "centre_eV": -1.0, "lower_mark_eV": -2.0, "upper_mark_eV": -0.3}, "Sc 3d": {"electrons_per_atom": 1.7, "centre_eV": -1.25, "lower_mark_eV": -5.6, "upper_mark_eV": -0.2}, "O 2p": {"electrons_per_atom": 5.0, "centre_eV": -6.2, "lower_mark_eV": -6.7, "upper_mark_eV": -5.4}}, "states_at_the_fermi_level_per_eV_per_atom": 0.64, "mean_states_per_eV_per_atom_in_ranges_from_the_fermi_level": {"−1.5 to 0 eV": 0.93, "−0.3 to 0 eV": 0.8, "0 to 0.3 eV": 0.68, "0 to 1.5 eV": 0.96}, "shares_at_the_fermi_level_percent": {"Sc 3d": 67, "Y 4d": 20, "O 2p": 1, "the rest": 12}, "states_at_the_fermi_level_per_eV_per_atom_of_its_element": {"Y 4d": 0.64, "Sc 3d": 0.72, "O 2p": 0.044}}, "structure": {"cell": {"a": 8.691, "b": 5.747, "c": 8.462, "beta": 101.63}, "sites": [["Y", "4e", 0.0639, 0.1052, 0.1906], ["Sc", "4e", 0.2096, 0.5913, 0.0672], ["Sc", "4e", 0.3348, 0.0726, 0.9446], ["Sc", "4e", 0.4458, 0.5846, 0.8158], ["O", "4e", 0.4395, 0.7435, 0.0596]], "relaxed_in": "r²SCAN", "starting_structure": "a calculated one from the Alexandria database"}, "ground_state": {"method": "r²SCAN", "program": "our DFT code", "energy_above_hull_meV_per_atom": 79, "magnetic_order": "antiferromagnetic"}, "notes_on_the_results": {"notes": ["Within 1.5 eV of the Fermi level the density of states, per eV and atom and averaged over about 0.1 eV, is highest (1.29) at −0.60 eV. It stays above half of that from −1.43 to −0.03 eV. Within 1.5 eV of the Fermi level it is lowest (0.53) at the lower end of that range.", "The remaining notes are on the crystal's structure and ground state.", "DFT often gives a metal weak moments that the real one lacks, so this one's may not be real."]}, "run_times": {"this_property": ["Our DFT code, r²SCAN single point with density of states (40 atoms, 90 k-points, 384-point k-mesh for the density of states, spin-polarised): 6.4 min on 16 vCPUs (AMD EPYC)."]}}